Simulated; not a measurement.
{"formula": "ThCl4", "space_group": "I4_1/amd", "property": "point defect", "of": {"defect": "Th vacancy"}, "method": {"name": "r²SCAN+rVV10 supercell at one k-point, searched from several starting structures in PBEsol, corrected for its size, and set against HSE06's band edges", "program": "VASP 6.6.1, with our DFT code for the band edges and the permittivity, and pydefect 0.10.1 for the correction"}, "notes": ["Charges from +4 to −4 were calculated, in a supercell of 50 atoms whose images lie 11.3 Å apart. There, at one mean-value k-point, away from Γ, VASP relaxed 60 defect structures with PBEsol, and then, with r²SCAN+rVV10, the best at each charge that the defect held. A relaxation stops, often at its first step in the second functional, once it is predicted to gain under 4 meV more in the first or 8 meV in the second, and that gain is counted. One that runs out of steps may have up to 50 meV left. The size correction (after Kumagai and Oba) uses a static permittivity of 6.5 to 11.2 by axis.", "Only the nearest neighbours are listed, so longer bonds may be left out.", "The remaining notes are on the crystal's structure and ground state.", "A real form can lie above another if it is made at high pressure or temperature. DFT can also misrank two forms, as r²SCAN puts rutile above anatase, and hcp Co above bcc.", "The gap of a halide in r²SCAN+rVV10 is typically 25 to 35% too narrow, by our tests.", "With spin–orbit coupling a gap in r²SCAN+rVV10 is usually too narrow, so it needn't be nearer the real one than the gap without."], "caution": "Some of these results are doubtful; see the notes after them.", "structure": {"origin_choice": 2, "cell": {"a": 8.508, "c": 7.46}, "sites": [["Th", "4a", 0, 0.75, 0.125], ["Cl", "16h", 0, 0.0629, 0.2024]], "relaxed_in": "r²SCAN+rVV10", "starting_structure": "a measured one from the Crystallography Open Database"}, "values": {"stable_charges": null, "transition_levels": null, "formation_energy_with_fermi_level_at_valence_band_top_eV": null, "formation_energy_with_fermi_level_in_mid_gap_eV": null}, "ground_state": {"method": "r²SCAN+rVV10", "program": "our DFT code", "energy_above_hull_meV_per_atom": 14, "magnetic_order": "none"}, "notes_on_the_results": {"notes": ["The band edges are HSE06's, by our DFT code, 5.3 eV apart. Aligned by the mean electrostatic potential, HSE06's valence-band top lies 0.52 eV below r²SCAN+rVV10's, and its conduction-band bottom 0.57 eV above r²SCAN+rVV10's, whose gap is 4.22 eV with the supercell's settings. These values leave out spin–orbit coupling, which narrows the ground state's gap by 0.13 eV. Unless it is said below, a deep level stays put while those edges move, so its depth changes by that edge's shift.", "The defect's levels aren't settled, since at a charge of +1 a run didn't finish or didn't settle, and at a charge of +4, +3 and +2 the whole cell rearranged. Started from the same rearrangement, the perfect supercell gains nothing that matters in PBEsol, so the rearrangement is the defect's own, and reaches too far for this cell.", "The study goes on without counting those runs of the defect, so none of the numbers below is settled. That leaves no calculated state at a charge of +4 and +3, though one there may be stable. It may lie far lower, so any formation energy below may be far too high, and any charge beyond those that were calculated is a guess. As the Fermi level rises through the gap, the defect's charge goes from +2 to +1, then 0, then −1, then −2, then −4. (+2/+1) lies 0.43 eV above the valence-band top and 4.88 eV below the conduction-band bottom. (+1/0) lies 1.34 eV above the valence-band top and 3.98 eV below the conduction-band bottom. (0/−1) lies 1.40 eV above the valence-band top and 3.91 eV below the conduction-band bottom. (−1/−2) lies 1.72 eV above the valence-band top and 3.59 eV below the conduction-band bottom. (−2/−4) lies 2.00 eV above the valence-band top and 3.31 eV below the conduction-band bottom. It takes more than one electron at once, but there the charge −3 lies 0.07 eV higher, so near that a negative U isn't shown.", "At a charge of −4, its 8 nearest Cl (at first 2.72 to 2.92 Å away) move by up to 0.6 Å outwards and 0.1 Å inwards. At a charge of −2, one Cl atom nearby moves 3.5 Å, into the empty site, and then has 1 Cl at 1.98 Å, while one other Cl atom moves 2.4 Å. At a charge of −1, with one unpaired electron and 82% of the atoms' spin on three Cl, one Cl atom nearby moves 3.2 Å, into the empty site, and then has 1 Cl at 2.00 Å, while one other Cl atom moves 2.2 Å. At a charge of 0, one Cl atom nearby moves 2.8 Å, into the empty site, and then has 1 Cl at 1.98 Å, and 4 atoms have between them formed 2 Cl–Cl bonds of 1.98 to 2.01 Å. At a charge of +1, with one unpaired electron and 93% of the atoms' spin on two Cl, one Cl atom nearby moves 2.3 Å towards the site, and then has 1 Cl at 1.98 Å, and 4 atoms have between them formed 2 Cl–Cl bonds of 1.98 to 2.01 Å.", "Formation energy, not settled: 2.86 eV with the Fermi level in mid-gap (4.59 eV at the valence-band top and −7.77 eV at the conduction-band bottom), under the conditions of growth that favour the defect most, with a chemical potential, counted from the element at 0 K, of −8.07 eV for Th, in equilibrium with Cl₂ gas at 1000 K and 1 bar. Under the conditions that favour it least, it costs 8.07 eV more. Where the energy is below zero, the defect would form until it had moved the Fermi level.", "At a charge of −2 the defect can capture an electron from the conduction-band bottom, which frees 3.24 eV. Its luminescence isn't settled, since with the atoms held the charge of −3 didn't stay on the defect, so these numbers are only for information. The atoms then rearrange, by 26.0 amu^½ Å in mass-weighted distance, and give 3.25 eV to phonons, which is more than that, so it gives off no light. Of that relaxation, 0.10 eV is the correction for the cell's size, mostly for the ions' polarisation beyond it. The motion and its forces are only those within the cell. An atom moves by 1.5 Å or more, so that distance is too long if a like site lies nearer. By the forces that set off that motion, the phonons' mean energy is 23 meV, and so the Huang–Rhys factor is 143. The two states' parabolas cross 0.00 eV up, which is the classical barrier to capture without light. Any error in HSE06's gap passes into these energies. This capture is at the level (−2/−3), 2.07 eV above the valence-band top and 3.24 eV below the conduction-band bottom. That isn't among the levels above, since the state at a charge of −3 misses being stable by 0.07 eV where it comes nearest. In that state, with one unpaired electron and 92% of the atoms' spin on two Cl, its 8 nearest Cl (at first 2.72 to 2.92 Å away) move by up to 0.8 Å outwards and 0.2 Å inwards.", "At a charge of +4, +3, +2, +1, 0 and −2 at least one starting structure didn't settle, or rearranged the whole cell, and is left out. At a charge of −2 or above, the vacancy's holes can bond the anions around it in many ways. So further starting structures brought those anions together, or moved one towards the empty site. The most promising new structures, if any, were also relaxed in r²SCAN+rVV10, and count where it finds them clearly lower. A still lower one isn't ruled out. Much of the conduction-band bottom lies on Th, whose 5f levels r²SCAN+rVV10 misplaces, so the defect's levels are less sure than usual.", "These further numbers aren't settled. States at a charge of +4, +3 and +2 aren't counted, since the whole cell rearranged. If they are counted, then by r²SCAN+rVV10's own states, at +4, +3, +2, +1, 0, −1, −2, −3 and −4, (+4/+3) lies 0.13 eV above the valence-band top, (+3/+2) lies 0.36 eV above the valence-band top and (+2/+1) lies 0.90 eV above the valence-band top.", "The remaining notes are on the crystal's structure and ground state.", "The crystal lies 14 meV per atom above another structure of this formula, one from the Materials Project in space group I4_1/a."], "on_the_method": {"known_error": "This sort of defect wasn't checked systematically, but donors' levels deeper than 0.1 eV were 0.4 eV from measured ones on average, and anion vacancies' 0.6 eV; formation energies were 0.5 eV off for Schottky and Frenkel pairs, nearly all in halides, and a like calculation of neutral oxygen vacancies was 0.8 eV off."}}, "run_times": {"this_property": ["Our DFT code, r²SCAN single point, 2 runs (10 atoms): 5 s (32 k-points) and 11 s (144 k-points) on 4 vCPUs (AMD EPYC).", "Our DFT code, r²SCAN single point with band energies, 3 runs (10 atoms, 32 k-points): from 6 s (bands at 17 k-points) to 11 s (bands at 18 k-points) on 4 vCPUs (AMD EPYC), summing to 25 s.", "Our DFT code, HSE06 single point with band energies, 2 runs (10 atoms, 3×3×3 k-mesh): 25 s (bands at 1 k-point) and 33 s (bands at 2 k-points) on 16 vCPUs (AMD EPYC).", "Our DFT code, r²SCAN single point with band energies (10 atoms, 4×4×4 k-mesh, bands at 4 k-points): 8 s on 4 vCPUs (AMD EPYC).", "Our DFT code, r²SCAN DFPT Γ-point phonons, permittivity and Born charges with their ground state (10 atoms, 32 k-points, further k-points of its own for the field's response): 18 s on 16 vCPUs (AMD EPYC).", "pydefect, finite-size charge corrections, 62 runs: 1 to 3 s each on 4 vCPUs, summing to 2.4 min.", "Its runs, timed or not, include those on the perfect crystal, and any on an element, but not those behind its hull of competing phases."]}}